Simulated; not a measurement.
{"formula": "YAg(IO3)4", "space_group": "Cc", "property": "electric field gradients and quadrupole couplings", "method": {"name": "r²SCAN+rVV10", "program": "dft", "known_error": "In our tests on 74 crystals, 83 quadrupole couplings of various elements lay typically 10% from the measured ones, and within 25% four times in five, though small ones can be far off."}, "notes": ["The gradients are for atoms at rest. Vzz is the tensor's principal value of largest size. A coupling is the size of eQVzz/h, for the isotope's tabulated quadrupole moment Q (Stone, IAEA, INDC(NDS)-0833, 2021). A site's number counts its element's sites in the structure's order.", "Spin–orbit coupling is left out, which can move the gradients at and beside I. In our tests it moved some heavy elements' by next to nothing, and Bi's in Bi₂Se₃ by over half.", "The remaining notes are on the crystal's structure and ground state.", "r²SCAN+rVV10 puts Cu's and Ag's filled d levels too high, so such a compound's gap is typically 0.8 to 1.5 eV too narrow, and can close.", "With spin–orbit coupling a gap in r²SCAN+rVV10 is usually too narrow, so it needn't be nearer the real one than the gap without."], "caution": "Some of these results are doubtful; see the notes after them.", "structure": {"cell": {"a": 31.131, "b": 5.505, "c": 12.527, "beta": 91.02}, "sites": [["Ag", "4a", 0.0007, 0.205, -0.0016], ["Ag", "4a", 0.0731, 0.2618, 0.4149], ["Y", "4a", 0.1159, 0.288, 0.1199], ["Y", "4a", 0.4113, 0.1931, 0.1154], ["I", "4a", 0.0308, 0.2483, 0.6629], ["I", "4a", 0.1367, 0.1983, 0.827], ["I", "4a", 0.1937, 0.2462, 0.5286], ["I", "4a", 0.2319, 0.3101, 0.2561], ["I", "4a", 0.2946, 0.1822, 0.9844], ["I", "4a", 0.3328, 0.2578, 0.7135], ["I", "4a", 0.3917, 0.2944, 0.4072], ["I", "4a", 0.471, 0.2055, 0.8191], ["O", "4a", 0.0095, 0.0482, 0.3087], ["O", "4a", 0.0113, 0.4908, 0.8661], ["O", "4a", 0.0531, 0.4827, 0.574], ["O", "4a", 0.0603, -0.0015, 0.6037], ["O", "4a", 0.1008, 0.3999, 0.7486], ["O", "4a", 0.1041, 0.1703, 0.9448], ["O", "4a", 0.1157, 0.0921, 0.2798], ["O", "4a", 0.1467, 0.4371, 0.4975], ["O", "4a", 0.1674, 0.0389, 0.6203], ["O", "4a", 0.183, 0.4389, 0.1945], ["O", "4a", 0.1908, 0.0562, 0.4094], ["O", "4a", 0.2335, 0.5002, 0.374], ["O", "4a", 0.2589, 0.0105, 0.0692], ["O", "4a", 0.2696, 0.4742, 0.1738], ["O", "4a", 0.2918, 0.0033, 0.3652], ["O", "4a", 0.3367, 0.4339, 0.8366], ["O", "4a", 0.3448, 0.0563, 0.0403], ["O", "4a", 0.3602, 0.4657, 0.6251], ["O", "4a", 0.3783, 0.0539, 0.7433], ["O", "4a", 0.4134, 0.4348, 0.9682], ["O", "4a", 0.4236, 0.3359, 0.2875], ["O", "4a", 0.4279, 0.0817, 0.4773], ["O", "4a", 0.4669, 0.1009, 0.6804], ["O", "4a", 0.482, 0.3287, 0.0845]], "relaxed_in": "r²SCAN+rVV10", "starting_structure": "a calculated one from the Materials Project"}, "values": {"sites": {"Ag1": {"Vzz_1e21_V_per_m2": -7.8, "asymmetry": 0.38}, "Ag2": {"Vzz_1e21_V_per_m2": 7.51, "asymmetry": 0.75}, "Y1": {"Vzz_1e21_V_per_m2": -5.7, "asymmetry": 0.81}, "Y2": {"Vzz_1e21_V_per_m2": -6.42, "asymmetry": 0.7}, "I1": {"Vzz_1e21_V_per_m2": -49.3, "asymmetry": 0.09, "Vzz_axis": "at 53° to its shortest bond (to O)", "isotope": "127I", "quadrupole_coupling_size_MHz": 821, "highest_NQR_line_MHz": 246}, "I2": {"Vzz_1e21_V_per_m2": -50.7, "asymmetry": 0.29, "Vzz_axis": "at 52° to its shortest bond (to O)", "isotope": "127I", "quadrupole_coupling_size_MHz": 843, "highest_NQR_line_MHz": 249}, "I3": {"Vzz_1e21_V_per_m2": -57.6, "asymmetry": 0.06, "Vzz_axis": "at 59° to its shortest bond (to O)", "isotope": "127I", "quadrupole_coupling_size_MHz": 958, "highest_NQR_line_MHz": 287}, "I4": {"Vzz_1e21_V_per_m2": -54.1, "asymmetry": 0.07, "Vzz_axis": "along b", "isotope": "127I", "quadrupole_coupling_size_MHz": 900, "highest_NQR_line_MHz": 270}, "I5": {"Vzz_1e21_V_per_m2": -54.1, "asymmetry": 0.08, "Vzz_axis": "along b", "isotope": "127I", "quadrupole_coupling_size_MHz": 900, "highest_NQR_line_MHz": 270}, "I6": {"Vzz_1e21_V_per_m2": -57.6, "asymmetry": 0.0, "Vzz_axis": "at 59° to its shortest bond (to O)", "isotope": "127I", "quadrupole_coupling_size_MHz": 958, "highest_NQR_line_MHz": 287}, "I7": {"Vzz_1e21_V_per_m2": -52.3, "asymmetry": 0.07, "Vzz_axis": "at 53° to its shortest bond (to O)", "isotope": "127I", "quadrupole_coupling_size_MHz": 871, "highest_NQR_line_MHz": 261}, "I8": {"Vzz_1e21_V_per_m2": -51.0, "asymmetry": 0.06, "Vzz_axis": "at 56° to its shortest bond (to O)", "isotope": "127I", "quadrupole_coupling_size_MHz": 849, "highest_NQR_line_MHz": 255}, "O1": {"Vzz_1e21_V_per_m2": 14.2, "asymmetry": 0.36, "isotope": "17O", "quadrupole_coupling_size_MHz": 8.76, "highest_NQR_line_MHz": 2.57}, "O2": {"Vzz_1e21_V_per_m2": 13.8, "asymmetry": 0.13, "isotope": "17O", "quadrupole_coupling_size_MHz": 8.55, "highest_NQR_line_MHz": 2.56}, "O3": {"Vzz_1e21_V_per_m2": 13.1, "asymmetry": 0.15, "isotope": "17O", "quadrupole_coupling_size_MHz": 8.09, "highest_NQR_line_MHz": 2.42}, "O4": {"Vzz_1e21_V_per_m2": 14.3, "asymmetry": 0.1, "isotope": "17O", "quadrupole_coupling_size_MHz": 8.85, "highest_NQR_line_MHz": 2.65}, "O5": {"Vzz_1e21_V_per_m2": 12.2, "asymmetry": 0.12, "isotope": "17O", "quadrupole_coupling_size_MHz": 7.58, "highest_NQR_line_MHz": 2.27}, "O6": {"Vzz_1e21_V_per_m2": 15.1, "asymmetry": 0.06, "isotope": "17O", "quadrupole_coupling_size_MHz": 9.35, "highest_NQR_line_MHz": 2.8}, "O7": {"Vzz_1e21_V_per_m2": 15.5, "asymmetry": 0.22, "isotope": "17O", "quadrupole_coupling_size_MHz": 9.62, "highest_NQR_line_MHz": 2.86}, "O8": {"Vzz_1e21_V_per_m2": 13.0, "asymmetry": 0.07, "isotope": "17O", "quadrupole_coupling_size_MHz": 8.02, "highest_NQR_line_MHz": 2.4}, "O9": {"Vzz_1e21_V_per_m2": 14.2, "asymmetry": 0.16, "isotope": "17O", "quadrupole_coupling_size_MHz": 8.77, "highest_NQR_line_MHz": 2.62}, "O10": {"Vzz_1e21_V_per_m2": 13.5, "asymmetry": 0.13, "isotope": "17O", "quadrupole_coupling_size_MHz": 8.35, "highest_NQR_line_MHz": 2.5}, "O11": {"Vzz_1e21_V_per_m2": 15.0, "asymmetry": 0.25, "isotope": "17O", "quadrupole_coupling_size_MHz": 9.27, "highest_NQR_line_MHz": 2.75}, "O12": {"Vzz_1e21_V_per_m2": 15.1, "asymmetry": 0.09, "isotope": "17O", "quadrupole_coupling_size_MHz": 9.35, "highest_NQR_line_MHz": 2.8}, "O13": {"Vzz_1e21_V_per_m2": 14.2, "asymmetry": 0.2, "isotope": "17O", "quadrupole_coupling_size_MHz": 8.78, "highest_NQR_line_MHz": 2.61}, "O14": {"Vzz_1e21_V_per_m2": 14.4, "asymmetry": 0.19, "isotope": "17O", "quadrupole_coupling_size_MHz": 8.89, "highest_NQR_line_MHz": 2.65}, "O15": {"Vzz_1e21_V_per_m2": 15.2, "asymmetry": 0.08, "isotope": "17O", "quadrupole_coupling_size_MHz": 9.38, "highest_NQR_line_MHz": 2.81}, "O16": {"Vzz_1e21_V_per_m2": 14.8, "asymmetry": 0.3, "isotope": "17O", "quadrupole_coupling_size_MHz": 9.15, "highest_NQR_line_MHz": 2.7}, "O17": {"Vzz_1e21_V_per_m2": 13.7, "asymmetry": 0.09, "isotope": "17O", "quadrupole_coupling_size_MHz": 8.49, "highest_NQR_line_MHz": 2.54}, "O18": {"Vzz_1e21_V_per_m2": 14.5, "asymmetry": 0.12, "isotope": "17O", "quadrupole_coupling_size_MHz": 8.96, "highest_NQR_line_MHz": 2.68}, "O19": {"Vzz_1e21_V_per_m2": 12.8, "asymmetry": 0.17, "isotope": "17O", "quadrupole_coupling_size_MHz": 7.9, "highest_NQR_line_MHz": 2.36}, "O20": {"Vzz_1e21_V_per_m2": 14.9, "asymmetry": 0.07, "isotope": "17O", "quadrupole_coupling_size_MHz": 9.2, "highest_NQR_line_MHz": 2.76}, "O21": {"Vzz_1e21_V_per_m2": 15.2, "asymmetry": 0.05, "isotope": "17O", "quadrupole_coupling_size_MHz": 9.4, "highest_NQR_line_MHz": 2.82}, "O22": {"Vzz_1e21_V_per_m2": 12.2, "asymmetry": 0.19, "isotope": "17O", "quadrupole_coupling_size_MHz": 7.54, "highest_NQR_line_MHz": 2.24}, "O23": {"Vzz_1e21_V_per_m2": 13.2, "asymmetry": 0.11, "isotope": "17O", "quadrupole_coupling_size_MHz": 8.17, "highest_NQR_line_MHz": 2.45}, "O24": {"Vzz_1e21_V_per_m2": 13.5, "asymmetry": 0.14, "isotope": "17O", "quadrupole_coupling_size_MHz": 8.36, "highest_NQR_line_MHz": 2.5}}}, "ground_state": {"method": "r²SCAN+rVV10", "program": "dft", "energy_above_hull_meV_per_atom": 0, "magnetic_order": "none"}, "notes_on_the_results": {"notes": ["By Löwdin's projections, I3's p orbital along the axis of Vzz holds 1.16 electrons, and the two across it 0.83 each on average; I4's p orbital along the axis of Vzz holds 1.16 electrons, and the two across it 0.84 each on average; I6's p orbital along the axis of Vzz holds 1.16 electrons, and the two across it 0.83 each on average. These counts move charge from anions to cations, so they compare only between sites with like neighbours, and to about 0.03 electron. In our tests such counts followed large changes of a gradient, but not always those of about 10%.", "Where the asymmetry is near 1, Vzz's sign and axis say little.", "The remaining notes are on the crystal's structure and ground state.", "The ground state's band edges weren't searched for again with spin–orbit coupling, so its gap with that may be too wide."]}, "run_times": {"this_property": ["r²SCAN+rVV10 single point with electric field gradients (72 atoms, 40 k-points): 74 s on 16 vCPUs (AMD EPYC).", "r²SCAN+rVV10 single point (72 atoms, 40 k-points): 1.9 min on 16 vCPUs (AMD EPYC).", "Together these used 51 vCPU-minutes."]}}